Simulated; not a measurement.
{"formula": "SnAs2", "space_group": "Pa-3", "property": "plasma frequency and Fermi velocity", "method": {"name": "r²SCAN+rVV10", "program": "The DFT code and BoltzTraP2 26.3.1", "known_error": "In our tests on 28 metals, its plasma frequencies missed the measured ones by 13% in the median and were mostly too high, most of all in the magnets Fe and FeSn, at 1.7 and 2.6 times the measured."}, "notes": ["BoltzTraP2 interpolated the bands from 121 irreducible k-points. The sums over the Fermi surface are at 300 K, without spin–orbit coupling. The plasma frequency is Drude's, unscreened. All electrons are taken to have one mean free path λ, which isn't calculated. Correlations that make electrons heavier are left out."], "structure": {"cell": {"a": 6.589}, "sites": [["Sn", "4a", 0, 0, 0], ["As", "8c", 0.3953, 0.3953, 0.3953]], "relaxed_in": "r²SCAN+rVV10", "starting_structure": "a calculated one, made by putting other elements into a structure from the Materials Project or the Crystallography Open Database and relaxing it with the learned potential PET-OMat"}, "values": {"plasma_frequency_eV": 3.04, "rms_fermi_velocity_1e5_m_per_s": 5.43, "resistivity_times_mean_free_path_1e-16_ohm_m2": 30.6}, "ground_state": {"method": "r²SCAN+rVV10", "program": "dft", "energy_above_hull_meV_per_atom": 23, "magnetic_order": "none"}, "notes_on_the_results": {"notes": ["On their own k-mesh, these sums have 0.29 states per eV and atom at the Fermi level.", "The remaining notes are on the crystal's structure and ground state.", "Another structure of this formula, one built by analogy with a form of GeAs₂, in space group Pbam, lies 5 meV per atom below the crystal."]}, "run_times": {"this_property": ["r²SCAN+rVV10 single point with band energies, 5 runs (12 atoms, 250 k-points): from 6 s (bands at 22 k-points) to 23 s (bands at 320 k-points) on 16 vCPUs (AMD EPYC), summing to 72 s.", "BoltzTraP2, band interpolation and Boltzmann transport, 3 runs (12 atoms, 9 bands): from 3 s (22 irreducible k-points) to 5 s (48 irreducible k-points) on 4 vCPUs (Intel Xeon), summing to 12 s.", "Together these used 20 vCPU-minutes."]}}